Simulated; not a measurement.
{"film": "amorphous In–Ga–Zn oxide (In:Ga:Zn = 4:2:3)", "defect": "one added H", "method": "Plane-wave PAW DFT in VASP 6.6.1, with the potentials In_d, Ga_d_GW, Zn, O and H, at 450 eV, in a periodic amorphous cell of about 72 metal atoms, made self-consistent at the one k-point (¼, ¼, ¼). Each run begins with a rough one in PBEsol, which in a charged cell gives a BRMIX warning, as it starts from neutral atoms. Every run is a single point at a structure that r²SCAN relaxed in our DFT code, in a cell that a learned potential had quenched. A defect's structure is a minimum from a search about one site. It needn't be the lowest there, nor its charge the stable one. The cell has one defect for about 100 O, and a uniform background cancels any charge. Its O are matched to the perfect film's by the least movement, which also names any vacant site, and a distance from the defect is from the nearest of that site and its H. r²SCAN and LAK are meta-GGAs, and HSE06 is a screened hybrid. A shift is a core electron's binding energy, as XPS sees it, less its element's mean in the perfect cell. An initial-state shift has no hole, and is that of the depth of r²SCAN's 1s level, for the metals too. A shift with the hole comes from the cost in total energy of taking an electron from one atom's O 1s, In 3d, Ga 2p or Zn 2p shell and out of the cell, while the valence electrons relax, without spin, and the atoms and the other core electrons are held. That cost less the 1s level's depth is set against its mean over eight O, or two atoms of that metal, drawn at random from the perfect cell, and the difference is added to the initial-state shift. A defect's cell is aligned with the perfect one on the levels of the half of the atoms that lie furthest from the defect. The atoms described are any hydroxyl's O, the nearest metal to any H on metal and, where electrons are trapped, the nearby metal or pair of metals whose spheres gain most s electrons in r²SCAN. Beside an H, those must also match the metals that hold the electrons in our DFT code. If that leaves no O or no metal, the most changed one is added, which is that within 4 Å whose 1s level the defect moves most, up or down. In, Ga and Zn count as bonded to O within 2.65, 2.35 and 2.5 Å, and to H within 2.45, 2.2 and 2.25, and H to O within 1.3.", "film's_making": "The film is modelled by 6 cubic, periodic and stoichiometric cells of 168 atoms, with no surface and no hydrogen of their own. A learned potential cooled each from a melt, at 10 K/ps from 1,900 to 700 K, at no pressure. 2 more of this film's cells were dropped for beginning to crystallise. r²SCAN relaxed the cells to zero pressure, though a cube keeps a shear stress of about 1 GPa, and aged them: it put a vacancy (neutral, and +2) or a proton at each O, or a hydride beside each metal atom, relaxed, undid that and relaxed again, and kept any form that was over 0.04 eV lower with no O–O or metal–metal bond. A wider search can still find lower ones. A sputtered or ALD film isn't made so, and its structure may differ.", "known_errors": "An initial-state shift can have the wrong sign beside a defect: in our first 450 or so defects, r²SCAN's hole added 0.4 to 1.0 eV at a hydroxyl, and took 0.3 to 1.0 eV from a metal with trapped electrons, 0.2 ± 0.1 from a hydride's metal and 0.1 ± 0.2 from an O beside a vacancy. Beside a charged defect that was alone, with no free carriers, the shifts would be roughly 0.2 eV higher for each positive charge and lower for each negative one, which can be 100% of them, and that isn't added. The few drawn atoms leave the zero of the shifts with a hole unsure by about 0.04 eV, or 8% of a shift of 0.5 eV. In five defects' cells, a cutoff of 600 eV or four k-points moved r²SCAN's shifts by at most 0.01 eV, or 2% of their mean size. Between gases, such shifts were within about 5% of those of PySCF with all electrons, though each metal had only two or three gases. No larger cell was tried, and no second code has repeated a film.", "lab_check": "Against hydroxyls' measured O 1s shifts in eight crystalline hydroxides and oxyhydroxides, r²SCAN's were 14% (0.16 eV) off on average, mostly too small, which passes our bar of 25%. LAK's and HSE06's were 12% off. In amorphous InGaZnO₄, ZnGa₂O₄ and ZnAl₂O₄, seven separations of O 1s from a metal's line, less the same in that metal's own oxide, were 92% (0.23 eV) off in r²SCAN, which misses that bar, though the sources themselves scatter by 0.1 to 0.3 eV. The shifts of metal–metal bonds in GaSe and InSe had the right sign and were 33% too small, but are too few for a test. No shift at a vacancy or a hydride was checked.", "series": "XPS shifts: added H atoms in amorphous In–Ga–Zn oxide (In:Ga:Zn = 4:2:3)", "cell": {"name": "cell 4, site 127", "atoms_with_no_defect": "In32 Ga16 Zn24 O96", "side_Å": 12.96, "film's_density_g/cm³": 6.04}, "charge": "−1", "hydrogen_is": "H on metal", "atoms_within_4_Å_of_the_defect_or_described_below,_by_their_numbers_in_this_cell,_xyz_in_Å": "H 168: 0.00 0.00 0.00; Zn 59: -1.17 0.00 -1.05; In 21: 1.24 1.73 0.23; O 92: 2.46 0.05 -0.51; O 155: -0.46 2.05 1.48; O 162: -2.16 -1.55 -0.30; O 112: 0.58 -1.58 2.20; In 4: 0.07 0.50 2.88; In 15: -1.38 -2.09 1.61; O 135: 0.80 2.40 -1.68; O 165: -0.76 -0.15 -3.00; O 121: 2.06 0.77 2.19; In 24: 2.57 -1.13 1.37; O 127: -1.92 -0.26 2.70; O 133: -2.69 1.16 -1.68; Zn 52: -2.27 2.49 1.18; O 131: 0.90 -2.73 -2.19; In 8: 2.75 -1.52 -1.90; Zn 57: 0.89 -3.65 -0.46; O 147: 2.59 -2.81 0.11; In 3: 0.74 1.27 -3.54", "about_this_form": ["This form came from a search for H on metal, which usually isn't the lowest at this charge: in r²SCAN a hydroxyl beside a metal–metal bond is often lower."], "atoms": [{"line": "O 1s of atom 155", "is": "the most changed O within 4 Å", "neighbours_(and_how_many_O_each_metal_has)": "Zn at 1.90 Å (4 O), In at 2.13 Å (5 O), In at 2.15 Å (6 O)", "from_the_defect_Å": 2.57, "in_the_perfect_film": "Zn at 1.99 Å (4 O), Zn at 2.03 Å (4 O), In at 2.17 Å (5 O), In at 2.30 Å (6 O)", "moved_from_there_Å": 1.1, "initial-state_shift_in_r²SCAN_eV": -0.73, "of_which_the_change_from_the_perfect_film_eV": -1.09, "shift_with_the_hole_eV": {"r²SCAN": -0.94, "LAK": -0.94, "HSE06": -0.97}}, {"line": "Zn 2p of atom 59", "is": "the nearest metal to an H on metal", "neighbours": "O at 1.99, 2.00 and 2.02 Å; H at 1.57 Å; nearest metal In at 3.06 Å", "from_the_defect_Å": 1.57, "in_the_perfect_film": "O at 1.98, 1.99, 2.01 and 2.02 Å; nearest metal Zn at 3.10 Å", "moved_from_there_Å": 0.29, "initial-state_shift_in_r²SCAN_eV": 0.48, "of_which_the_change_from_the_perfect_film_eV": 0.2, "shift_with_the_hole_eV": {"r²SCAN": 0.11, "LAK": 0.1, "HSE06": 0.07}}], "other_atoms_within_4_Å": {"columns": "the atom (and its neighbours), its distance from the defect in Å, its initial-state shift in r²SCAN, and the change in that from the perfect film, in eV", "rows": ["In 21 (5 O and 1 H, was 5 O) 2.14 -0.45 -0.23", "O 92 (In3Zn) 2.51 -0.52 -0.13", "O 162 (InGaZn) 2.68 -0.01 -0.12", "O 112 (In3Ga) 2.77 -0.05 -0.17", "In 4 (6 O) 2.92 -0.30 0.01", "In 15 (6 O) 2.98 0.12 0.08", "O 135 (In3) 3.03 -0.59 -0.14", "O 165 (In3Zn) 3.09 0.03 -0.10", "O 121 (In4) 3.10 -0.32 -0.15", "In 24 (6 O) 3.13 -0.56 0.00", "O 127 (In3Zn) 3.32 -0.18 0.04", "O 133 (In2Zn2) 3.38 0.57 0.07", "Zn 52 (4 O) 3.57 0.11 -0.18", "O 131 (In2Zn2) 3.61 -0.07 0.04", "In 8 (6 O) 3.67 -0.24 0.11", "Zn 57 (4 O) 3.79 0.02 0.09", "O 147 (In3Zn) 3.83 0.29 0.03", "In 3 (6 O) 3.84 -0.29 -0.14"]}, "initial-state_shifts_in_r²SCAN_of_the_cell's_96_O": {"mean_change_from_the_perfect_film_of_the_11_within_4_Å_eV": -0.16, "greatest_eV": {"here": 0.8, "at_the_same_sites_in_the_perfect_film": 0.89}, "number_over_+0.8_eV": {"here": 0, "at_the_same_sites_in_the_perfect_film": 2}}, "rough_addition_to_the_shifts_beside_the_defect_if_it_were_alone,_with_no_background_or_free_carriers,_as_a_point_charge_in_the_film's_calculated_static_permittivity_eV": -0.2, "mean_seconds_for_one_hole_on_16_vCPUs,_with_the_last_two_starting_from_r²SCAN's_orbitals": {"the start in PBEsol": 303, "r²SCAN": 463, "LAK": 568, "HSE06": 3163}, "run_times": ["r²SCAN ground state, with core levels and field gradients, in VASP, 2 runs (168 to 169 atoms): 431 to 751 s each on 16 vCPUs (AMD EPYC, Intel Xeon).", "single points with a core hole in r²SCAN, then LAK, then HSE06, in VASP, 2 runs (169 atoms): 4,140 to 4,859 s each on 16 vCPUs (AMD EPYC, Intel Xeon).", "LAK ground state, with core levels and field gradients, in VASP (169 atoms): 636 s on 16 vCPUs (Intel Xeon).", "HSE06 ground state, with core levels and field gradients, in VASP (169 atoms): 3,104 s on 16 vCPUs (AMD EPYC)."]}